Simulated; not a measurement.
{"formula": "BaSrSi", "space_group": "P4/nmm", "property": "elastic stiffness", "method": {"name": "r²SCAN, from the stresses under strains of about 2% with the atoms relaxed, at 0 K", "program": "dft", "known_error": "In our tests of r²SCAN on semiconductors and insulators without moments, the bulk modulus was typically 6% from the measured one (167 crystals), and the shear modulus 4%, mostly too high (57). The strained cells have tetrahedra with Blöchl's correction."}, "notes": ["The constants are the independent ones, in Voigt's notation, with x along a and y in the plane of a and b.", "The first three moduli are a polycrystal's, as Hill's means of Reuss's and Voigt's bounds, and they give the sound speeds and the Debye temperature. The hydrostatic bulk modulus is a single crystal's, in the limit of zero pressure. The minimum conductivity is Cahill's estimate of what vibrations alone would carry in the same solid fully disordered, at high temperature, and isn't the crystal's.", "An elastically stable crystal can still have unstable vibrations."], "caution": "Some of these results are doubtful; see the notes after them.", "structure": {"origin_choice": 2, "cell": {"a": 5.252, "c": 8.106}, "sites": [["Ba", "2c", 0.25, 0.25, 0.373], ["Sr", "2a", 0.75, 0.25, 0], ["Si", "2c", 0.25, 0.25, 0.7717]], "relaxed_in": "r²SCAN", "starting_structure": "a calculated one from the Alexandria database"}, "values": {"bulk_modulus_GPa": 26.6, "shear_modulus_GPa": 13.2, "young_modulus_GPa": 33.9, "poisson_ratio": 0.29, "elastically_stable": true, "elastic_constants_GPa": {"C11": 50.8, "C12": 3.6, "C13": 20.2, "C33": 54.7, "C44": 8.2, "C66": 17.7}, "density_g_per_cm3": 3.76, "hydrostatic_bulk_modulus_GPa": 26.0, "bulk_modulus_bounds_GPa": [26.0, 27.1], "shear_modulus_bounds_GPa": [12.0, 14.3], "universal_anisotropy_index": 1.0, "bulk_over_shear_modulus": 2.02, "young_moduli_along_x_y_z_GPa": [43.0, 43.0, 39.7], "linear_compressibilities_along_x_y_z_per_TPa": [16.0, 16.0, 6.48], "longitudinal_sound_speed_km_per_s": 3.43, "transverse_sound_speed_km_per_s": 1.87, "mean_sound_speed_km_per_s": 2.09, "debye_temperature_K": 186, "minimum_lattice_thermal_conductivity_W_per_m_K": 0.36}, "ground_state": {"method": "r²SCAN", "program": "dft", "energy_above_hull_meV_per_atom": 37, "magnetic_order": "none"}, "notes_on_the_results": {"notes": ["A strain moves atoms by up to 0.07 Å, so a constant may depend on the strain's size. In one such metal, a shear constant was two fifths lower at a third of the strain, and in another it hardly changed.", "The remaining notes are on the crystal's structure and ground state.", "The crystal lies 37 meV per atom above another structure of this formula, one built by analogy with a form of BaCaSi, in space group Pnma.", "In r²SCAN, a gap as narrow as this crystal's is often half the real one, or less."]}, "run_times": {"this_property": ["r²SCAN relaxation in a fixed cell for the elastic constants, 5 runs (6 atoms, 1,521 k-points): from 15 s (1 step) to 28 s (4 steps) on 16 vCPUs, summing to 1.7 min.", "r²SCAN single point for the elastic constants (6 atoms, 1,521 k-points): 7 s on 16 vCPUs (AMD EPYC).", "Together these used 29 vCPU-minutes."]}}